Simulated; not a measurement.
{"formula": "Ta3PdAu", "space_group": "I4mm", "property": "Mössbauer parameters", "of": {"nucleus": "197Au"}, "method": {"name": "r²SCAN", "program": "dft", "known_error": "Those of linear gold(I) were 11 to 38% too small, and those of square-planar gold(III) up to 1.9 mm/s off, most of all where the measured one is near zero."}, "notes": ["Spin–orbit coupling is left out, which can move the gradients at and beside Ta and Au. In our tests it moved some heavy elements' by next to nothing, and Bi's in Bi₂Se₃ by over half.", "The line was fitted to shifts from −1.47 to +2.45 mm/s, so one outside that range may be further off."], "structure": {"cell": {"a": 3.338, "c": 15.355}, "sites": [["Ta", "2a", 0, 0, 0], ["Ta", "2a", 0, 0, 0.2081], ["Ta", "2a", 0, 0, 0.6021], ["Pd", "2a", 0, 0, 0.7993], ["Au", "2a", 0, 0, 0.4008]], "relaxed_in": "r²SCAN", "starting_structure": "a guess, made by putting other elements into another crystal's structure, and relaxing or resizing it with learned potentials"}, "values": {"sites": {"Au": {"isomer_shift_mm_per_s": null, "quadrupole_splitting_mm_per_s": -1.29, "Vzz_1e21_V_per_m2": -12.2, "asymmetry": 0, "Vzz_axis": "along c (towards a neighbouring Ta)"}}}, "ground_state": {"method": "r²SCAN", "program": "dft", "energy_above_hull_meV_per_atom": 0, "magnetic_order": "none"}, "notes_on_the_results": {"notes": ["The parameters are for atoms at rest. Velocities are for the γ ray of 77.3 keV. The splitting has the sign of eQVzz, for the ground level's tabulated quadrupole moment Q of +547 mb (Stone, IAEA, INDC(NDS)-0833, 2021).", "At Au the isomer shift comes out as +4.24 mm/s.", "By Löwdin's projections in the DFT code, Au's d orbitals hold 9.53 electrons, and dxy + dx²−y² − (dxz + dyz)/2 − dz² is +0.05, with z along the axis of Vzz. These counts move charge from anions to cations, so they compare only between sites with like neighbours, and to about 0.03 electron. A positive imbalance makes Vzz more positive, but uneven p orbitals, which aren't counted, often outweigh it.", "The isomer shift is against a source in Pt, from the density at the nucleus by a straight line that is fitted to the measured shifts of 12 sites. It misses those by nearly a fifth of their range, so the shift isn't given as a value."]}, "run_times": {"this_property": ["r²SCAN single point with electric field gradients (5 atoms, 4,608 k-points): 1.8 min on 4 vCPUs (Intel Xeon).", "r²SCAN single point with electric field gradients on a coarser k-mesh as a check (5 atoms, 2,352 k-points): 56 s on 4 vCPUs (Intel Xeon).", "r²SCAN single point (5 atoms, 1,125 k-points): 20 s on 4 vCPUs (AMD EPYC).", "Together these used 12 vCPU-minutes."]}}